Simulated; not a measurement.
{"material": "AlN with La on 8.33% of the cation sites, as a (0001) film at +3% biaxial strain", "series": ["AlN with 4 X on cation sites, in a cell of 48 formula units, as a film at +3% strain: the element X changes", "AlN with 4 La on cation sites, in a cell of 48 formula units, as a film: the strain changes", "Wurtzites with 4 La on cation sites, in a cell of 48 formula units, as a film at +3% strain: the host changes", "AlN with n La on cation sites, in a cell of 48 formula units, as a film at +3% strain: the number n changes"], "method": "Plane-wave PAW DFT in our DFT code, with static nuclei, in a neutral periodic cell of 48 formula units, Al44La4N48. Structures were searched with the learned potential PET-MAD, which also proposed the steps, and relaxed on r²SCAN+rVV10's forces at the k-point (¼, ¼, ¼). Values in r²SCAN, PBEsol and LDA are each relaxed again in that functional, on its own lattice, and HSE06's are single points on the r²SCAN+rVV10 structures. Energies, gaps and charges are taken on four k-points that include Γ, after a search for lower electronic states, which also tries spin in the main method, and in the others if the gap is narrow. A gap is between the last filled and the first empty level there, a defect's included. The smooth cutoff is centred at 570 eV, or 510 eV in HSE06. The film is a bulk cell with no surfaces, whose plane is held at this strain from the same composition's stress-free wurtzite phase (positive is tensile). Its height is free. The cations are in one fixed quasi-random arrangement. VASP 6.6.1 repeated the r²SCAN+rVV10 points at (¼, ¼, ¼) and 600 eV. Coordinations are Hoppe's effective ones, with their weighted bond lengths. The layered structure is the wurtzite's own cell, relaxed with each column's mean buckling held at zero, so it needn't be a minimum. Two cells' levels are lined up by the mean electrostatic potential at their N atoms. There is no vibrational, surface or interface energy.", "known_errors": ["The checks against measurements give mean differences, for r²SCAN+rVV10 unless another method is named. Our marks were set beforehand. A value's is in brackets, and changes between compositions or stresses have to be within 50% of their size, with 80% going the right way.", "The lattice constant a, against AlScN and GaScN films: 0.8% off on 13 values (mark 1%); the changes are 31% off; 9 of 9 go the right way. This met our marks.", "The ratio c/a, against AlScN, AlBN, GaScN and ZnMgO films: 0.9% off on 20 values (mark 1.5%); the changes are 33% off; 12 of 12 go the right way. This met our marks.", "The HSE06 gap, against AlScN, AlBN, AlYN and ZnMgO films: 12% off on 13 values (mark 10%); the changes are 39% off; 7 of 8 go the right way. This missed our marks.", "The dopant's share past which rock salt is lower than wurtzite, against where it first appears in films: 33% off on 4 values (mark 25%). This missed our marks. It's 49% against 35 to 40% in AlScN, 37% against 58% in ZnMgO, and 19% against 30% in AlCrN.", "Other dopants weren't checked, nor the effects of vacancies or strain.", "VASP's r²SCAN+rVV10 differs by 1% on 7 energies (of 339 meV per formula unit on average).", "In undoped crystals, on 33 energies (of 350 meV per formula unit on average), the differences from the RPA are 3% for r²SCAN+rVV10, 5% for r²SCAN, 9% for PBEsol, 6% for LDA and 4% for HSE06.", "A doped cell's stress-free phases are searched twice, the second time harder. So a lower form may remain.", "Another quasi-random arrangement of the dopants changed 36 energies between phases by 5% on average, and 27 meV per formula unit at most."], "energy_over_the_wurtzite_phase_meV_per_formula_unit": {"layered hexagonal (held flat)": {"r²SCAN+rVV10": 264.5, "r²SCAN": 269.8, "PBEsol": 225.4, "LDA": 229.9, "HSE06": 260.3, "r²SCAN+rVV10 in VASP": 260.5, "methods_agree_on_the_sign": "yes"}}, "lowest_of_these": {"r²SCAN+rVV10": "wurtzite", "r²SCAN": "wurtzite", "PBEsol": "wurtzite", "LDA": "wurtzite", "HSE06": "wurtzite", "r²SCAN+rVV10 in VASP": "wurtzite"}, "changes": {"from": "AlN with La on 8.33% of the cation sites, as a (0001) film at 0% biaxial strain", "the layered hexagonal (held flat) phase's energy over the wurtzite phase's, in meV per formula unit": {"r²SCAN+rVV10": -181.4, "r²SCAN": -174.5, "PBEsol": -183.0, "LDA": -191.3, "HSE06": -179.3, "methods_agree_on_the_sign": "yes"}, "the wurtzite phase's gap, in eV": {"r²SCAN+rVV10": -0.1, "r²SCAN": -0.1, "PBEsol": -0.08, "LDA": -0.05, "HSE06": -0.13, "methods_agree_on_the_sign": "yes"}, "the wurtzite phase's last filled and first empty levels, in eV": {"HSE06": [-0.05, -0.18]}}, "phases": {"wurtzite": {"search": "PET-MAD relaxed 17 starts, of which 17 kept this phase, and r²SCAN+rVV10 refined 1.", "r²SCAN+rVV10": {"a_A": 3.275, "c_A": 4.971, "c_over_a": 1.518, "mean_u": 0.3919, "least_and_most_buckling_of_a_column_A": [0.29, 0.62], "volume_per_cation_site_A3": 23.09, "by_element": {"Al": {"coordination": 3.9, "bond_A": 1.929, "bader_charge_e": 2.49}, "La": {"coordination": 4.3, "bond_A": 2.355, "bader_charge_e": 1.83}, "N": {"coordination": 3.7, "bond_A": 1.935, "bader_charge_e": -2.43}}, "mean_stress_in_the_plane_GPa": 10.7}, "r²SCAN": {"a_A": 3.279, "c_A": 4.98}, "PBEsol": {"a_A": 3.282, "c_A": 4.964}, "LDA": {"a_A": 3.256, "c_A": 4.925}, "gap_eV": {"r²SCAN+rVV10": 3.3, "r²SCAN": 3.32, "PBEsol": 2.69, "LDA": 2.86, "HSE06": 4.1}}, "layered hexagonal (held flat)": {"r²SCAN+rVV10": {"a_A": 3.275, "c_A": 4.49, "c_over_a": 1.371, "mean_u": 0.5, "least_and_most_buckling_of_a_column_A": [0.0, 0.0], "volume_per_cation_site_A3": 20.85, "by_element": {"Al": {"coordination": 3.8, "bond_A": 1.892, "bader_charge_e": 2.51}, "La": {"coordination": 4.6, "bond_A": 2.299, "bader_charge_e": 1.77}, "N": {"coordination": 3.6, "bond_A": 1.893, "bader_charge_e": -2.45}}, "mean_stress_in_the_plane_GPa": -10.8}, "r²SCAN": {"a_A": 3.279, "c_A": 4.507}, "PBEsol": {"a_A": 3.282, "c_A": 4.466}, "LDA": {"a_A": 3.256, "c_A": 4.422}, "gap_eV": {"r²SCAN+rVV10": 2.82, "r²SCAN": 2.86, "PBEsol": 2.37, "LDA": 2.36, "HSE06": 3.54}, "last_filled_and_first_empty_levels'_shifts_from_the_wurtzite_phase_eV": {"HSE06": [0.83, 0.27]}}}, "r²SCAN+rVV10_structure_of_the_wurtzite_phase": {"cell_A": [[9.825, 0.0, 0.0], [0.0, 11.344, 0.0], [0.0, 0.0, 9.942]], "fractional_positions": {"Al": "0.9976 0.0038 0.0006; 0.1632 0.2512 0.9987; 0.0015 0.1667 0.2507; 0.1516 0.4139 0.2435; 0.9920 0.9986 0.5008; 0.1576 0.2537 0.4989; 0.9994 0.1669 0.7489; 0.1574 0.4207 0.7591; 0.9967 0.5014 0.0009; 0.1621 0.7500 0.0025; 0.0038 0.6691 0.2505; 0.1546 0.9164 0.2426; 0.9910 0.4970 0.5016; 0.1560 0.7568 0.5005; 0.0017 0.6653 0.7508; 0.1595 0.9160 0.7621; 0.3313 0.0009 0.9997; 0.5018 0.2441 0.0105; 0.3282 0.1762 0.2440; 0.5150 0.4025 0.2418; 0.5104 0.2414 0.4887; 0.3303 0.1579 0.7581; 0.3285 0.5040 0.0128; 0.4926 0.7548 0.9911; 0.3253 0.6879 0.2470; 0.5031 0.9217 0.2396; 0.5075 0.7560 0.5127; 0.3216 0.6744 0.7574; 0.5016 0.9175 0.7613; 0.6708 0.0009 0.9990; 0.8348 0.2486 0.9994; 0.6740 0.1605 0.2494; 0.8382 0.4077 0.2518; 0.6783 0.9935 0.4983; 0.8342 0.2470 0.4994; 0.6682 0.1544 0.7463; 0.8409 0.4147 0.7525; 0.6727 0.4936 0.0033; 0.8429 0.7556 0.9943; 0.8425 0.9217 0.2492; 0.6843 0.4962 0.5079; 0.8377 0.7508 0.5117; 0.6746 0.6695 0.7490; 0.8370 0.9175 0.7517", "La": "0.3350 0.9998 0.4903; 0.4959 0.4061 0.7483; 0.3309 0.5022 0.4753; 0.6645 0.6728 0.2457", "N": "0.9992 0.0078 0.1907; 0.1614 0.2515 0.1883; 0.9988 0.1622 0.4456; 0.1296 0.4050 0.4313; 0.0004 0.0019 0.6955; 0.1681 0.2514 0.6964; 0.9998 0.1675 0.9410; 0.1632 0.4175 0.9528; 0.9936 0.5034 0.1916; 0.1605 0.7517 0.1917; 0.9972 0.6622 0.4466; 0.1324 0.9082 0.4314; 0.9985 0.4991 0.6957; 0.1602 0.7565 0.6956; 0.0016 0.6649 0.9417; 0.1610 0.9165 0.9544; 0.3289 0.0059 0.2022; 0.5048 0.2384 0.1981; 0.3295 0.2036 0.4304; 0.5390 0.4018 0.4427; 0.3273 0.9927 0.7291; 0.4974 0.2072 0.6771; 0.3331 0.1704 0.9502; 0.4959 0.4148 0.9823; 0.3297 0.5052 0.2102; 0.4705 0.7696 0.1752; 0.3340 0.7098 0.4385; 0.5368 0.9027 0.4286; 0.3024 0.5168 0.7114; 0.4970 0.7521 0.7068; 0.3275 0.6692 0.9485; 0.5033 0.9221 0.9497; 0.6734 0.9989 0.1894; 0.8377 0.2449 0.1934; 0.6752 0.1567 0.4409; 0.8364 0.4117 0.4445; 0.6703 0.9913 0.6938; 0.8312 0.2478 0.6933; 0.6667 0.1673 0.9415; 0.8364 0.4128 0.9436; 0.6770 0.4733 0.1889; 0.8641 0.7672 0.1828; 0.6697 0.6641 0.4827; 0.8364 0.9123 0.4443; 0.6939 0.5083 0.6984; 0.8406 0.7541 0.7030; 0.6682 0.6670 0.9523; 0.8352 0.9208 0.9418"}}, "run_times": ["one phase's search with PET-MAD, and its r²SCAN+rVV10 relaxations in our DFT code (96 atoms): 164 s on 4 vCPUs (AMD EPYC).", "one phase's search with PET-MAD, and its r²SCAN+rVV10 relaxations in our DFT code (96 atoms): 126 s on 8 vCPUs (AMD EPYC).", "one phase's r²SCAN+rVV10 relaxations in our DFT code as a clamped film, with starts and steps from PET-MAD (96 atoms): 157 s on 8 vCPUs (Intel Xeon).", "one route's r²SCAN+rVV10 relaxations and elastic bands in our DFT code, with starts and steps from PET-MAD (96 atoms): 808 s on 8 vCPUs (Intel Xeon).", "r²SCAN+rVV10 single points in our DFT code, with a search for lower electronic states and Bader charges (96 atoms): 299 s on 8 vCPUs (AMD EPYC 9755).", "the phases, bands and saddle relaxed again in r²SCAN, in our DFT code, with steps from PET-MAD (96 atoms): 961 s on 8 vCPUs (Intel Xeon).", "r²SCAN single points in our DFT code, with a search for lower electronic states (96 atoms): 109 s on 8 vCPUs (Intel Xeon).", "the phases, bands and saddle relaxed again in PBEsol, in our DFT code, with steps from PET-MAD (96 atoms): 464 s on 8 vCPUs (Intel Xeon).", "PBEsol single points in our DFT code, with a search for lower electronic states (96 atoms): 59 s on 8 vCPUs (Intel Xeon).", "the phases, bands and saddle relaxed again in LDA, in our DFT code, with steps from PET-MAD (96 atoms): 679 s on 8 vCPUs (Intel Xeon).", "LDA single points in our DFT code, with a search for lower electronic states (96 atoms): 98 s on 8 vCPUs (Intel Xeon).", "HSE06 single points in our DFT code, with a search for lower electronic states (96 atoms): 1,771 s on 16 vCPUs (Intel Xeon)."]}